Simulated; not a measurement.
{"formula": "SrY5", "space_group": "Cm", "property": "relaxed structure and formation energy", "method": {"name": "r²SCAN", "program": "dft", "known_error": "On alloys and other crystals with few anions or none in our tests, it missed measured formation enthalpies by 0.05 eV per atom and volumes by 1.5% on average. Its competing phases and elements may have used any of our builds. Put on one zero, their energies agreed within 0.13 meV per atom in nine of ten, but about one magnetic run in fifty ended in another state."}, "notes": ["A learned potential took the relaxation's first steps, and DFT finished it. No distortion of lower symmetry was looked for, except any that an order of spins or orbitals brings, so the crystal may be unstable against one.", "The hull is built from a list of measured and predicted phases of these elements, in the same method. Most of those were relaxed by a learned potential and then loosely by DFT, which in a few left the potential's cell as it was.", "In our tests the cohesive energies of 22 transition metals missed by 0.4 eV per atom on average, and a compound carries its elements' errors in proportion.", "The states at the Fermi level are averaged over about 0.1 eV.", "A label such as Y1 counts that element's sites, in the structure's order.", "Our list of phases has no other structure of this formula, so none was compared.", "r²SCAN can give a metal moments that are too large, or that the real one lacks, and can choose the wrong order."], "values": {"formation_energy_eV_per_atom": 0.092, "energy_above_hull_meV_per_atom": 92, "cohesive_energy_eV_per_atom": 3.64, "band_gap_eV": 0.0, "states_at_fermi_level_per_eV_per_atom": 0.99, "unenhanced_sommerfeld_coefficient_mJ_per_K2_per_mol_of_atoms": 2.34, "density_g_per_cm3": 4.1, "volume_Å3_per_atom": 35.93, "magnetic_order": "antiferromagnetic", "kind_of_order_is_decided_in_this_method": true, "net_moment_μB_per_formula_unit": 0.0, "dimensions_of_bonding": 3, "is_polar": true, "nearest_neighbours_Å": {"Y–Y": 3.51, "Sr–Y": 3.62}, "neighbours": {"Sr": "10 Y at 3.62 to 3.82 Å and 2 Sr at 3.71 Å [anticuboctahedron]", "Y1": "11 Y at 3.58 to 3.78 Å and 1 Sr at 3.75 Å [anticuboctahedron]", "Y2": "10 Y at 3.51 to 3.78 Å and 2 Sr at 3.82 Å [anticuboctahedron]", "Y3": "10 Y at 3.51 to 3.81 Å and 2 Sr at 3.80 Å [anticuboctahedron]", "Y4": "10 Y at 3.58 to 3.82 Å and 2 Sr at 3.79 Å [anticuboctahedron]", "Y5": "9 Y at 3.60 to 3.82 Å and 3 Sr (1 at 3.62 and 2 at 3.76 Å) [anticuboctahedron]"}, "lowest_mixture_of_other_formulas": [{"formula": "Y", "share_of_atoms": 0.833}, {"formula": "Sr", "share_of_atoms": 0.167}], "energy_above_that_mixture_meV_per_atom": 92}, "structure": {"cell": {"a": 13.62, "b": 3.714, "c": 8.795, "beta": 104.27}, "sites": [["Sr", "2a", 0, 0, 0], ["Y", "2a", 0.0568, 0, 0.6035], ["Y", "2a", 0.3262, 0, 0.6579], ["Y", "2a", 0.3825, 0, 0.2889], ["Y", "2a", 0.6688, 0, 0.341], ["Y", "2a", 0.7272, 0, 0.9383]], "relaxed_in": "r²SCAN", "before_relaxation": {"source": "a calculated one from the Alexandria database", "space_group": "Cm", "cell": {"a": 13.428, "b": 3.692, "c": 8.717, "beta": 103.73}, "sites": [["Sr", "2a", 0, 0, 0], ["Y", "2a", 0.0556, 0, 0.6024], ["Y", "2a", 0.3266, 0, 0.6556], ["Y", "2a", 0.379, 0, 0.2884], ["Y", "2a", 0.6689, 0, 0.3422], ["Y", "2a", 0.7265, 0, 0.9353]]}}, "notes_on_the_results": {"notes": ["The formation energy is relative to fcc Sr (ferromagnetic in r²SCAN, unlike the real metal; the moments lower that metal by about 8 meV per Sr atom) and hcp Y (ferromagnetic in r²SCAN, unlike the real metal; the moments lower that metal by about 40 meV per Y atom)."]}, "run_times": {"relaxation_and_ground_state": ["The learned potential PET-MAD, first guess at the structure, which DFT may not use (6 atoms): 13 s on 4 vCPUs (AMD EPYC).", "r²SCAN single point, 2 runs (6 atoms): 22 s (240 k-points, light settings) and 38 s (48 k-points, spin-polarised) on 4 vCPUs (Intel Xeon).", "r²SCAN single point, 37 runs (spin-polarised, light settings): from 16 s (6 atoms, 288 k-points) to 2.9 min (24 atoms, 80 k-points) on 16 vCPUs, summing to 35 min.", "r²SCAN relaxation, 6 runs (spin-polarised): from 59 s (12 atoms, 240 k-points, 2 steps) to 2.0 min (6 atoms, 480 k-points, 4 steps) on 16 vCPUs, summing to 7.8 min.", "r²SCAN single point with band energies (12 atoms, 240 k-points, bands at 157 k-points, spin-polarised): 85 s on 16 vCPUs (Intel Xeon).", "Together these used 12 vCPU-hours."]}}